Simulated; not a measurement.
{"formula": "Sr5Ca2Bi5", "space_group": "C2/m", "property": "orbital make-up of the electronic states", "method": {"name": "r²SCAN+rVV10, with Löwdin's projections of the states", "program": "our DFT code", "known_error": "In our tests on 61 crystals, our DFT code and VASP agreed within 0.05 eV on a centre and 1 point on a share nine times in ten, but another choice of orbitals often changes a share by 10 to 60% of itself, and typically moves a centre by 0.1 eV, or by 0.3 for an early metal's d and 0.7 for a metal's p."}, "notes": ["Our DFT code projects the states on free atoms' orbitals, made orthogonal by Löwdin's method, and our own script averages over energy, so counts and shares are approximate.", "A shell's centre is the mean energy of the middle 80% of its filled states, over all its element's atoms, and its marks are the means around their 10% and 90% points. Its count includes its share of the bonds, so a formally empty shell has one too.", "Energies are from the Fermi level, and states are counted down to −17 eV. A shell may have gaps between its marks, so its centre is a mean and needn't be a level. Weight in a distant band can pull a mark far out, and the centre too.", "Densities of states are of both spins, and are converged to about 5%, except beside narrow peaks and in dips. Those at the Fermi level are averaged over about 0.1 eV, so beside a steep edge they take in its tail.", "The rest of the states lies in shells that aren't named, such as most elements' outer s, or in no orbital, as between the atoms. Most metals' empty p shells aren't projected on, so their neighbours' counts and shares take in part of that weight.", "The empty d shells of Sr and Ca are projected on for the shares, and not for the counts.", "The d shells of Sr and Ca are wide enough to take in part of the neighbours' states, so their weight at the Fermi level can be too high.", "These states are calculated without spin–orbit coupling, which would split Bi 6p."], "values": {"filled_shells": {"Bi 6s": {"electrons_per_atom": 1.8, "centre_eV": -9.81, "lower_mark_eV": -10.0, "upper_mark_eV": -9.6}, "Bi 6p": {"electrons_per_atom": 4.8, "centre_eV": -1.17, "lower_mark_eV": -2.2, "upper_mark_eV": -0.4}}, "states_at_the_fermi_level_per_eV_per_atom": 0.27, "mean_states_per_eV_per_atom_in_ranges_from_the_fermi_level": {"−1.5 to 0 eV": 1.04, "−0.3 to 0 eV": 0.4, "0 to 0.3 eV": 0.21, "0 to 1.5 eV": 0.079}, "shares_at_the_fermi_level_percent": {"Bi 6p": 72, "Sr 4d": 20, "Ca 3d": 5, "the rest": 2}, "states_at_the_fermi_level_per_eV_per_atom_of_its_element": {"Sr 4d": 0.13, "Ca 3d": 0.083, "Bi 6s": 0.002, "Bi 6p": 0.46}}, "structure": {"cell": {"a": 16.275, "b": 4.526, "c": 13.534, "beta": 107.27}, "sites": [["Sr", "2a", 0, 0, 0], ["Sr", "4i", 0.1594, 0, 0.5511], ["Sr", "4i", 0.247, 0, 0.8576], ["Ca", "4i", 0.4525, 0, 0.7103], ["Bi", "2d", 0, 0.5, 0.5], ["Bi", "4i", 0.1896, 0, 0.3034], ["Bi", "4i", 0.3889, 0, 0.0914]], "relaxed_in": "r²SCAN+rVV10", "starting_structure": "a calculated one from the Alexandria database"}, "ground_state": {"method": "r²SCAN+rVV10", "program": "our DFT code", "energy_above_hull_meV_per_atom": 90, "magnetic_order": "none"}, "notes_on_the_results": {"notes": ["Within 1.5 eV of the Fermi level the density of states, per eV and atom and averaged over about 0.1 eV, is highest (1.70) at −0.95 eV. It stays above half of that from −1.33 to −0.43 eV. Unaveraged, it is under 0.002, as in a gap or a very light band, from about +0.53 to +1.13 eV."]}, "run_times": {"this_property": ["Our DFT code, r²SCAN+rVV10 single point with density of states, 2 runs (12 atoms, 192 k-points, 1,125-point k-mesh for the density of states): 85 to 93 s each on 16 vCPUs (AMD EPYC).", "Of these, the runs added for the analysis of the shells (methods run: r²SCAN+rVV10) used 25 vCPU-minutes.", "Of these, the runs added for the analysis of the Fermi level (methods run: r²SCAN+rVV10) used 23 vCPU-minutes.", "A calculation may also rest on runs that weren't added for it."]}}